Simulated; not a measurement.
{"formula": "Hf2ZrIn", "space_group": "I4/mmm", "property": "electric field gradients and quadrupole couplings", "method": {"name": "r²SCAN", "program": "dft", "known_error": "In our tests on 74 crystals, 83 quadrupole couplings of various elements lay typically 10% from the measured ones, and within 25% four times in five, though small ones can be far off."}, "notes": ["The gradients are for atoms at rest. Vzz is the tensor's principal value of largest size. A coupling is the size of eQVzz/h, for the isotope's tabulated quadrupole moment Q (Stone, IAEA, INDC(NDS)-0833, 2021).", "Spin–orbit coupling is left out, which can move the gradients at and beside Hf and In. In our tests it moved some heavy elements' by next to nothing, and Bi's in Bi₂Se₃ by over half."], "caution": "Some of these results are doubtful; see the notes after them.", "structure": {"cell": {"a": 4.326, "c": 9.425}, "sites": [["Hf", "4d", 0, 0.5, 0.25], ["Zr", "2a", 0, 0, 0], ["In", "2b", 0, 0, 0.5]], "relaxed_in": "r²SCAN", "starting_structure": "a calculated one from the Alexandria database"}, "values": {"sites": {"Hf": {"Vzz_1e21_V_per_m2": 3.26, "asymmetry": 0.0, "isotope": "177Hf", "quadrupole_coupling_size_MHz": 265, "highest_NQR_line_MHz": 56.9}, "Zr": {"Vzz_1e21_V_per_m2": -10.8, "asymmetry": 0.0, "isotope": "91Zr", "quadrupole_coupling_size_MHz": 46.1, "highest_NQR_line_MHz": 13.8}, "In": {"Vzz_1e21_V_per_m2": 3.7, "asymmetry": 0.0, "Vzz_axis": "along c", "isotope": "115In", "quadrupole_coupling_size_MHz": 69.1, "highest_NQR_line_MHz": 11.5}}}, "ground_state": {"method": "r²SCAN", "program": "dft", "energy_above_hull_meV_per_atom": 16, "magnetic_order": "none"}, "notes_on_the_results": {"notes": ["By Löwdin's projections, In's p orbital along the axis of Vzz holds 0.89 electrons, and the two across it 0.88 each on average. These counts move charge from anions to cations, so they compare only between sites with like neighbours, and to about 0.03 electron. In our tests an imbalance of under 0.2 electron followed the gradient poorly.", "At Hf and Zr, a coarser mesh of k-points may change the gradient by up to a quarter, or by 0.04 × 10²¹ V/m² where it is small.", "The remaining notes are on the crystal's structure and ground state.", "Another structure of this formula, one from OQMD in space group P4/mmm, lies 9 meV per atom below the crystal."]}, "run_times": {"this_property": ["r²SCAN single point with electric field gradients (4 atoms, 11,664 k-points): 25 s on 16 vCPUs (AMD EPYC).", "r²SCAN single point with electric field gradients (4 atoms, 4,500 k-points): 35 s on 4 vCPUs (AMD EPYC).", "r²SCAN single point (4 atoms, 3,087 k-points): 30 s on 4 vCPUs (AMD EPYC).", "Together these used 11 vCPU-minutes."]}}